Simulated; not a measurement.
{"material": "amorphous Zr₈₀Ti₂₀", "nominal_atomic_percent": {"Ti": 20.0, "Zr": 80.0}, "how_its_cells_were_made": "The learned potential PET-MAD-S 1.6 cooled 6 melts of about 100 atoms (starting temperature 1800 to 2000 K) at 42 to 140 K/ps, with its pressure corrected to DFT's, to 45% of their starting temperature, and then to 300 K in a few ps. VASP, in r²SCAN at one k-point, without spin, then relaxed each glass's atoms and volume at 0 K. So fast a quench leaves more disorder than a real glass has, and the composition may really crystallise or unmix.", "cell": "Number 2 of 3. One cell's values scatter about the glass's.", "atoms_in_the_cell": {"Ti": 20, "Zr": 80}, "structure": {"method": "A learned potential's quench, relaxed in r²SCAN by VASP.", "cubic_cell_side_angstrom": 13.025, "positions_angstrom": {"Ti": [[1.93, 1.57, 7.49], [6.81, 9.67, 10.83], [2.87, 1.74, 12.34], [5.65, 10.01, 8.27], [0.92, 11.8, 7.97], [2.57, 1.27, 2.07], [4.12, 5.53, 9.77], [9.34, 11.41, 1.73], [1.7, 12.71, 4.04], [4.05, 9.53, 0.7], [9.52, 0.36, 9.57], [10.17, 8.18, 9.17], [11.66, 5.34, 12.74], [10.4, 0.21, 12.52], [3.66, 10.88, 3.02], [7.36, 1.78, 8.34], [0.79, 6.17, 1.39], [1.84, 7.35, 6.16], [10.56, 2.84, 0.85], [5.4, 1.14, 11.74]], "Zr": [[1.7, 5.41, 11.74], [6.71, 6.73, 12.17], [3.79, 6.71, 0.56], [4.34, 8.1, 10.76], [9.88, 3.23, 8.52], [4.62, 4.12, 12.32], [11.88, 10.75, 0.07], [10.26, 8.59, 6.19], [7.99, 11.94, 11.84], [3.51, 12.26, 6.7], [0.97, 10.33, 10.49], [8.49, 10.71, 8.58], [7.51, 0.94, 4.24], [12.03, 7.9, 11.39], [12.7, 0.31, 5.75], [2.97, 4.18, 2.11], [9.12, 6.44, 1.22], [2.86, 9.83, 8.32], [11.24, 2.78, 11.12], [10.33, 1.04, 3.26], [10.8, 3.62, 5.22], [12.24, 0.89, 8.77], [2.82, 0.16, 9.79], [2.65, 2.49, 4.87], [0.9, 10.26, 2.24], [5.46, 3.42, 4.25], [8.53, 3.64, 2.97], [4.38, 2.7, 9.56], [4.2, 11.01, 11.21], [5.47, 2.35, 1.45], [6.92, 6.32, 5.14], [6.93, 4.52, 9.82], [11.2, 11.22, 7.2], [8.12, 1.93, 11.2], [0.09, 2.34, 3.46], [2.49, 7.98, 3.05], [11.67, 10.94, 3.76], [12.73, 0.23, 1.51], [8.07, 0.94, 1.19], [12.81, 8.85, 7.92], [5.38, 12.24, 0.9], [8.86, 8.88, 3.15], [7.0, 9.47, 0.71], [12.13, 5.36, 9.61], [6.25, 5.49, 2.13], [7.17, 7.51, 9.03], [2.35, 11.93, 0.3], [0.47, 3.18, 0.44], [6.67, 10.99, 3.43], [1.57, 8.49, 12.76], [12.87, 3.26, 7.06], [0.97, 5.11, 4.43], [12.1, 6.11, 6.68], [9.47, 5.73, 10.78], [3.96, 5.93, 4.62], [9.02, 5.91, 7.47], [11.55, 4.95, 2.56], [5.05, 1.68, 6.74], [11.01, 11.03, 10.28], [4.52, 7.36, 7.36], [1.32, 2.99, 10.02], [12.63, 7.84, 4.28], [2.46, 4.67, 7.45], [11.52, 8.19, 1.54], [7.94, 4.08, 13.02], [7.97, 3.42, 6.02], [1.2, 10.18, 5.46], [9.81, 6.33, 4.37], [9.78, 0.95, 6.56], [1.6, 7.18, 9.36], [9.22, 11.51, 4.84], [4.66, 0.32, 3.94], [5.54, 4.62, 7.24], [0.24, 0.26, 11.53], [7.39, 9.11, 6.16], [9.34, 8.95, 12.06], [5.55, 8.22, 3.0], [6.81, 12.23, 6.55], [6.03, 12.61, 9.43], [4.42, 9.63, 5.43]]}}, "density": {"method": "The volume that VASP's r²SCAN gave after the learned potential's quench.", "known_error": "Against 31 measured amorphous metals it was 3% high on average, and its root-mean-square error in a change was 9%.", "g_per_cm3": 6.2}, "resistivity": {"method": "Calculated by the Kubo–Greenwood formula, in r²SCAN without spin, by our plane-wave PAW DFT code, at 500 eV on a shifted 3×3×3 mesh. The formula's delta function is broadened to a half-width of 0.1 eV at 1/e of its height. The conductivity is averaged over the axes. The structure is VASP's relaxed one, with no thermal motion, so the temperature enters only by the Fermi function. Spin–orbit coupling, localisation beyond the cell, and a real sample's impurities, voids and surfaces are left out.", "known_error": "It narrowly missed our bar on 93 measured amorphous metals with under 40% of Mn, Fe and Co. It was about 10% low on average, and the root-mean-square error of the logarithm was 26% (32% among films), against 53% for one constant. By a split made afterwards, the 71 that are based on transition metals give 21% against 28%, with 83% of clearly different pairs in the right order, where our bar is 85%. All ten that measure over 300 µΩ cm came out at 0.4 to 0.7 of that. Only one of the 93 held nitrogen, and none was a boride or phosphide of an early transition metal.", "at_300_k_microohm_cm": 153.0, "at_other_broadenings_microohm_cm": {"0.05 eV": 156.0, "0.2 eV": 148.0, "0.4 eV": 139.0}, "notes_on_the_results": {"cautions": ["Among the checked alloys that were calculated at 100 to 200 µΩ cm, one constant did as well as this method (22%), so a small difference from another such alloy may not be real."]}}, "density_of_states": {"method": "Our sums over the same levels, in r²SCAN without spin, by our plane-wave PAW DFT code, each broadened by exp(−x²/s²) with s = 0.15 eV, and counting both spins.", "known_error": "It wasn't checked against measurements. A measured Sommerfeld coefficient is larger than the bare one, by the electrons' coupling to vibrations and spins.", "at_the_fermi_level_per_ev_and_atom": 1.2}, "run_times": ["r²SCAN ground state and Kubo–Greenwood sums in our DFT code (100 atoms): 407 s on 16 vCPUs (AMD EPYC)."]}